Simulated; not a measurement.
{"material": "amorphous Ba₀.₆Sc₀.₄O₁.₂ on GaN", "family": "amorphous insulators on GaN and silicon carbide", "design": {"channel": "GaN", "host": "Ba", "guest": "Sc", "share": 0.4, "nitrogen": 0}, "what": "one periodic stack of amorphous Ba₀.₆Sc₀.₄O₁.₂ and GaN(0001), with two interfaces", "formula": "Ba27Ga120Sc18H18N120O63", "method": "Quenched from the melt with the learned potential PET-MAD, and partly relaxed in r²SCAN with the channel's inner planes held. The barriers use this stack's line-up, HSE06 edges for the channel, and dielectric-dependent PBE0 edges for the vibrating glass. The channel is two mirrored halves, whose backs are capped with hydrogen and face each other across a gap.", "check_against_measurements": {"summary": "Barriers for holes were compared with 18 photoemission values from three groups, mostly of simple oxides on GaN. A change of insulator within one group's values was 0.63 eV off, against 1.03 eV for predicting no change, but among the metal oxides alone it was hardly better than predicting no change. Barriers for electrons failed the same check (1.6 eV off, no better than no change), and oxynitrides, the interface's own dipole and the other properties are unchecked.", "properties": {"barrier for holes": {"bar": "missed, with an error in a change of 0.63 eV, where 0.5 was allowed and predicting no change gives 1.03", "least_change_taken_as_resolved": "0.65 eV"}}, "failed": {"barrier for electrons": "an error in a change of 1.63 eV, against a bar of 0.50 and 1.60 for predicting no change"}}, "known_limit": "Against 12 measured cases on GaN and SiC, ten of this method's conduction edges were within about 0.8 eV, as often high as low. MgO's was about 3 eV too low, and that of an oxide of Al and Ti 1.5 eV too high. So a change in the barrier for electrons between insulators was no better than predicting none.", "caveats": ["By our own rule, a cell is partly crystallised if its cations' strongest Bragg peak is over half a perfect crystal's. Glassy ones have 0.15 to 0.4 of it, and some lie between.", "The hybrid's gaps of these glasses can miss those of real films by about 2 eV either way. Silica's is 9.9 eV against a measured 8.9 (Afanas'ev and Stesmans, 2000), and MgO's barriers on GaN are 2.3 eV for holes and 0.1 for electrons, against a measured 1.2 and 2.8 (Supardan and colleagues, 2019)."], "quench_ps": 13.8, "partly_crystallised": false, "strongest_bragg_peak_of_the_cations": 0.26, "barriers_ev": {"electrons": 1.748, "holes": -0.127}, "r2scan_gap_at_one_k_point_ev": 1.35, "largest_force_left_ev_angstrom": 0.268, "structure_from_learned_potential": {"lattice_angstrom": [[9.567, 5.524, 0.0], [-9.567, 5.524, 0.0], [0.0, 0.0, 51.768]], "sites_fractional": [["Ga", 0.002, 0.5059, 0.5426], ["Ga", 0.1662, 0.8353, 0.5335], ["Ga", 0.0057, 0.0028, 0.5435], ["Ga", 0.1654, 0.334, 0.543], ["Ga", 0.3325, 0.6622, 0.5411], ["Ga", 0.3359, 0.1686, 0.5433], ["Ga", 0.4953, 0.5014, 0.544], ["Ga", 0.672, 0.836, 0.5304], ["Ga", 0.5019, 0.9983, 0.5429], ["Ga", 0.6704, 0.3391, 0.5441], ["Ga", 0.8319, 0.6712, 0.5458], ["Ga", 0.8348, 0.173, 0.5459], ["N", 0.1687, 0.6691, 0.5286], ["N", 0.3366, 0.002, 0.5296], ["N", 0.1701, 0.1679, 0.5299], ["N", 0.3311, 0.4973, 0.5287], ["N", 0.5008, 0.8338, 0.5288], ["N", 0.5022, 0.3364, 0.5312], ["N", 0.666, 0.6647, 0.529], ["N", 0.8393, 0.0076, 0.5306], ["N", 0.6668, 0.1685, 0.5309], ["N", 0.833, 0.5062, 0.5308], ["N", 0.9974, 0.8332, 0.5295], ["N", 0.9989, 0.3359, 0.5304], ["Ga", 0.1662, 0.6642, 0.4907], ["Ga", 0.3362, 0.0033, 0.4911], ["Ga", 0.1681, 0.1678, 0.4924], ["Ga", 0.3331, 0.4985, 0.4918], ["Ga", 0.4965, 0.8334, 0.4906], ["Ga", 0.5008, 0.334, 0.4929], ["Ga", 0.6662, 0.6614, 0.4911], ["Ga", 0.8388, 0.0063, 0.4913], ["Ga", 0.6678, 0.168, 0.4929], ["Ga", 0.8329, 0.5006, 0.4928], ["Ga", 0.9964, 0.8327, 0.4913], ["Ga", 0.0002, 0.3336, 0.4927], ["N", 0.0, 0.5, 0.4795], ["N", 0.1667, 0.8333, 0.4795], ["N", 0.0, 0.0, 0.4795], ["N", 0.1667, 0.3333, 0.4795], ["N", 0.3333, 0.6667, 0.4795], ["N", 0.3333, 0.1667, 0.4795], ["N", 0.5, 0.5, 0.4795], ["N", 0.6667, 0.8333, 0.4795], ["N", 0.5, 0.0, 0.4795], ["N", 0.6667, 0.3333, 0.4795], ["N", 0.8333, 0.6667, 0.4795], ["N", 0.8333, 0.1667, 0.4795], ["Ga", 0.0, 0.5, 0.4417], ["Ga", 0.1667, 0.8333, 0.4417], ["Ga", 0.0, 0.0, 0.4417], ["Ga", 0.1667, 0.3333, 0.4417], ["Ga", 0.3333, 0.6667, 0.4417], ["Ga", 0.3333, 0.1667, 0.4417], ["Ga", 0.5, 0.5, 0.4417], ["Ga", 0.6667, 0.8333, 0.4417], ["Ga", 0.5, 0.0, 0.4417], ["Ga", 0.6667, 0.3333, 0.4417], ["Ga", 0.8333, 0.6667, 0.4417], ["Ga", 0.8333, 0.1667, 0.4417], ["N", 0.1667, 0.6667, 0.4293], ["N", 0.3333, 1.0, 0.4293], ["N", 0.1667, 0.1667, 0.4293], ["N", 0.3333, 0.5, 0.4293], ["N", 0.5, 0.8333, 0.4293], ["N", 0.5, 0.3333, 0.4293], ["N", 0.6667, 0.6667, 0.4293], ["N", 0.8333, 1.0, 0.4293], ["N", 0.6667, 0.1667, 0.4293], ["N", 0.8333, 0.5, 0.4293], ["N", 0.0, 0.8333, 0.4293], ["N", 1.0, 0.3333, 0.4293], ["Ga", 0.1667, 0.6667, 0.3915], ["Ga", 0.3333, 1.0, 0.3915], ["Ga", 0.1667, 0.1667, 0.3915], ["Ga", 0.3333, 0.5, 0.3915], ["Ga", 0.5, 0.8333, 0.3915], ["Ga", 0.5, 0.3333, 0.3915], ["Ga", 0.6667, 0.6667, 0.3915], ["Ga", 0.8333, 1.0, 0.3915], ["Ga", 0.6667, 0.1667, 0.3915], ["Ga", 0.8333, 0.5, 0.3915], ["Ga", 0.0, 0.8333, 0.3915], ["Ga", 1.0, 0.3333, 0.3915], ["N", 0.0, 0.5, 0.3791], ["N", 0.1667, 0.8333, 0.3791], ["N", 0.0, 0.0, 0.3791], ["N", 0.1667, 0.3333, 0.3791], ["N", 0.3333, 0.6667, 0.3791], ["N", 0.3333, 0.1667, 0.3791], ["N", 0.5, 0.5, 0.3791], ["N", 0.6667, 0.8333, 0.3791], ["N", 0.5, 0.0, 0.3791], ["N", 0.6667, 0.3333, 0.3791], ["N", 0.8333, 0.6667, 0.3791], ["N", 0.8333, 0.1667, 0.3791], ["Ga", 0.0, 0.5, 0.3413], ["Ga", 0.1667, 0.8333, 0.3413], ["Ga", 0.0, 0.0, 0.3413], ["Ga", 0.1667, 0.3333, 0.3413], ["Ga", 0.3333, 0.6667, 0.3413], ["Ga", 0.3333, 0.1667, 0.3413], ["Ga", 0.5, 0.5, 0.3413], ["Ga", 0.6667, 0.8333, 0.3413], ["Ga", 0.5, 0.0, 0.3413], ["Ga", 0.6667, 0.3333, 0.3413], ["Ga", 0.8333, 0.6667, 0.3413], ["Ga", 0.8333, 0.1667, 0.3413], ["N", 0.1667, 0.6667, 0.3289], ["N", 0.3333, 1.0, 0.3289], ["N", 0.1667, 0.1667, 0.3289], ["N", 0.3333, 0.5, 0.3289], ["N", 0.5, 0.8333, 0.3289], ["N", 0.5, 0.3333, 0.3289], ["N", 0.6667, 0.6667, 0.3289], ["N", 0.8333, 1.0, 0.3289], ["N", 0.6667, 0.1667, 0.3289], ["N", 0.8333, 0.5, 0.3289], ["N", 0.0, 0.8333, 0.3289], ["N", 1.0, 0.3333, 0.3289], ["H", 0.3333, 1.0, 0.3092], ["H", 0.1667, 0.1667, 0.3092], ["H", 0.3333, 0.5, 0.3092], ["H", 0.5, 0.8333, 0.3092], ["H", 0.6667, 0.6667, 0.3092], ["H", 0.6667, 0.1667, 0.3092], ["H", 0.8333, 0.5, 0.3092], ["H", 0.0, 0.8333, 0.3092], ["H", 1.0, 0.3333, 0.3092], ["Ga", 0.017, 0.5023, 0.0036], ["Ga", 0.1708, 0.8294, 0.9987], ["Ga", 0.0009, 0.0023, 0.0066], ["Ga", 0.1667, 0.351, 0.0022], ["Ga", 0.3183, 0.6495, 0.0036], ["Ga", 0.3361, 0.1663, 0.9965], ["Ga", 0.5091, 0.5003, 0.9979], ["Ga", 0.6615, 0.83, 0.9963], ["Ga", 0.4969, 0.0002, 0.0002], ["Ga", 0.6736, 0.3322, 0.998], ["Ga", 0.8353, 0.6661, 0.9982], ["Ga", 0.8386, 0.1694, 0.0005], ["N", 0.1687, 0.6719, 0.0158], ["N", 0.3302, 0.0002, 0.0118], ["N", 0.1687, 0.1755, 0.0099], ["N", 0.3449, 0.4981, 0.0136], ["N", 0.4918, 0.826, 0.0106], ["N", 0.5041, 0.3308, 0.0109], ["N", 0.6702, 0.6704, 0.0112], ["N", 0.8297, 0.9964, 0.0119], ["N", 0.6684, 0.1644, 0.0121], ["N", 0.8425, 0.5011, 0.0112], ["N", 0.0039, 0.835, 0.0113], ["N", 0.9959, 0.3285, 0.0154], ["Ga", 0.167, 0.668, 0.0522], ["Ga", 0.3328, 0.0001, 0.0496], ["Ga", 0.1698, 0.1696, 0.0502], ["Ga", 0.3363, 0.5, 0.0511], ["Ga", 0.4997, 0.833, 0.0495], ["Ga", 0.5008, 0.3331, 0.049], ["Ga", 0.6667, 0.6674, 0.0491], ["Ga", 0.8304, 0.9991, 0.0505], ["Ga", 0.6668, 0.1672, 0.0499], ["Ga", 0.8335, 0.4996, 0.0496], ["Ga", 0.0003, 0.8308, 0.0502], ["Ga", 0.9988, 0.3322, 0.0521], ["N", 0.0, 0.5, 0.0625], ["N", 0.1667, 0.8333, 0.0625], ["N", 0.0, 0.0, 0.0625], ["N", 0.1667, 0.3333, 0.0625], ["N", 0.3333, 0.6667, 0.0625], ["N", 0.3333, 0.1667, 0.0625], ["N", 0.5, 0.5, 0.0625], ["N", 0.6667, 0.8333, 0.0625], ["N", 0.5, 0.0, 0.0625], ["N", 0.6667, 0.3333, 0.0625], ["N", 0.8333, 0.6667, 0.0625], ["N", 0.8333, 0.1667, 0.0625], ["Ga", 0.0, 0.5, 0.1003], ["Ga", 0.1667, 0.8333, 0.1003], ["Ga", 0.0, 0.0, 0.1003], ["Ga", 0.1667, 0.3333, 0.1003], ["Ga", 0.3333, 0.6667, 0.1003], ["Ga", 0.3333, 0.1667, 0.1003], ["Ga", 0.5, 0.5, 0.1003], ["Ga", 0.6667, 0.8333, 0.1003], ["Ga", 0.5, 0.0, 0.1003], ["Ga", 0.6667, 0.3333, 0.1003], ["Ga", 0.8333, 0.6667, 0.1003], ["Ga", 0.8333, 0.1667, 0.1003], ["N", 0.1667, 0.6667, 0.1127], ["N", 0.3333, 1.0, 0.1127], ["N", 0.1667, 0.1667, 0.1127], ["N", 0.3333, 0.5, 0.1127], ["N", 0.5, 0.8333, 0.1127], ["N", 0.5, 0.3333, 0.1127], ["N", 0.6667, 0.6667, 0.1127], ["N", 0.8333, 1.0, 0.1127], ["N", 0.6667, 0.1667, 0.1127], ["N", 0.8333, 0.5, 0.1127], ["N", 0.0, 0.8333, 0.1127], ["N", 1.0, 0.3333, 0.1127], ["Ga", 0.1667, 0.6667, 0.1505], ["Ga", 0.3333, 1.0, 0.1505], ["Ga", 0.1667, 0.1667, 0.1505], ["Ga", 0.3333, 0.5, 0.1505], ["Ga", 0.5, 0.8333, 0.1505], ["Ga", 0.5, 0.3333, 0.1505], ["Ga", 0.6667, 0.6667, 0.1505], ["Ga", 0.8333, 1.0, 0.1505], ["Ga", 0.6667, 0.1667, 0.1505], ["Ga", 0.8333, 0.5, 0.1505], ["Ga", 0.0, 0.8333, 0.1505], ["Ga", 1.0, 0.3333, 0.1505], ["N", 0.0, 0.5, 0.1629], ["N", 0.1667, 0.8333, 0.1629], ["N", 0.0, 0.0, 0.1629], ["N", 0.1667, 0.3333, 0.1629], ["N", 0.3333, 0.6667, 0.1629], ["N", 0.3333, 0.1667, 0.1629], ["N", 0.5, 0.5, 0.1629], ["N", 0.6667, 0.8333, 0.1629], ["N", 0.5, 0.0, 0.1629], ["N", 0.6667, 0.3333, 0.1629], ["N", 0.8333, 0.6667, 0.1629], ["N", 0.8333, 0.1667, 0.1629], ["Ga", 0.0, 0.5, 0.2007], ["Ga", 0.1667, 0.8333, 0.2007], ["Ga", 0.0, 0.0, 0.2007], ["Ga", 0.1667, 0.3333, 0.2007], ["Ga", 0.3333, 0.6667, 0.2007], ["Ga", 0.3333, 0.1667, 0.2007], ["Ga", 0.5, 0.5, 0.2007], ["Ga", 0.6667, 0.8333, 0.2007], ["Ga", 0.5, 0.0, 0.2007], ["Ga", 0.6667, 0.3333, 0.2007], ["Ga", 0.8333, 0.6667, 0.2007], ["Ga", 0.8333, 0.1667, 0.2007], ["N", 0.1667, 0.6667, 0.213], ["N", 0.3333, 1.0, 0.213], ["N", 0.1667, 0.1667, 0.213], ["N", 0.3333, 0.5, 0.213], ["N", 0.5, 0.8333, 0.213], ["N", 0.5, 0.3333, 0.213], ["N", 0.6667, 0.6667, 0.213], ["N", 0.8333, 1.0, 0.213], ["N", 0.6667, 0.1667, 0.213], ["N", 0.8333, 0.5, 0.213], ["N", 0.0, 0.8333, 0.213], ["N", 1.0, 0.3333, 0.213], ["H", 0.3333, 1.0, 0.2327], ["H", 0.1667, 0.1667, 0.2327], ["H", 0.3333, 0.5, 0.2327], ["H", 0.5, 0.8333, 0.2327], ["H", 0.6667, 0.6667, 0.2327], ["H", 0.6667, 0.1667, 0.2327], ["H", 0.8333, 0.5, 0.2327], ["H", 0.0, 0.8333, 0.2327], ["H", 1.0, 0.3333, 0.2327], ["O", 0.5421, 0.7813, 0.6731], ["Sc", 0.5191, 0.1545, 0.5951], ["Sc", 0.6755, 0.4864, 0.9432], ["Ba", 0.304, 0.3471, 0.9355], ["Ba", 0.6331, 0.5252, 0.617], ["Ba", 0.7293, 0.1821, 0.8703], ["O", 0.5142, 0.4999, 0.9625], ["Ba", 0.8593, 0.7809, 0.6704], ["O", 0.5073, 0.0231, 0.9648], ["O", 0.1892, 0.9249, 0.7027], ["O", 0.018, 0.2241, 0.731], ["Ba", 0.2884, 0.0506, 0.6591], ["Sc", 0.4575, 0.1271, 0.9356], ["O", 0.0104, 0.7299, 0.8617], ["O", 0.2541, 0.7798, 0.6565], ["O", 0.8315, 0.187, 0.5812], ["O", 0.092, 0.6257, 0.737], ["O", 0.5751, 0.8515, 0.8022], ["O", 0.8206, 0.7102, 0.5793], ["O", 0.1638, 0.4963, 0.9787], ["Ba", 0.661, 0.9788, 0.6436], ["O", 0.692, 0.342, 0.9626], ["O", 0.2465, 0.9526, 0.765], ["O", 0.1404, 0.541, 0.6808], ["O", 0.1784, 0.5325, 0.6275], ["O", 0.66, 0.5314, 0.6687], ["O", 0.3323, 0.6602, 0.5756], ["O", 0.7319, 0.1756, 0.8005], ["O", 0.2265, 0.5285, 0.9199], ["O", 0.8818, 0.4067, 0.6344], ["Ba", 0.4758, 0.3199, 0.8707], ["O", 0.4604, 0.2664, 0.6961], ["O", 0.6798, 0.3387, 0.5809], ["Ba", 0.0931, 0.1777, 0.8355], ["O", 0.8372, 0.562, 0.9154], ["O", 0.0088, 0.5339, 0.5773], ["Ba", 0.3653, 0.7699, 0.9402], ["O", 0.2135, 0.7352, 0.8005], ["O", 0.9081, 0.9952, 0.7938], ["O", 0.7412, 0.4295, 0.8546], ["Sc", 0.5408, 0.7829, 0.7099], ["Sc", 0.1966, 0.1781, 0.5982], ["O", 0.8381, 0.0669, 0.8466], ["Ba", 0.2241, 0.7644, 0.6023], ["Sc", 0.172, 0.7365, 0.6997], ["Sc", 0.4943, 0.4606, 0.6908], ["O", 0.3123, 0.9641, 0.9161], ["O", 0.9607, 0.6309, 0.685], ["Sc", 0.3091, 0.5004, 0.6014], ["O", 0.1639, 0.7735, 0.9652], ["Sc", 0.0395, 0.595, 0.6513], ["O", 0.4566, 0.6736, 0.6234], ["Sc", 0.6897, 0.0531, 0.9497], ["O", 0.83, 0.661, 0.9633], ["O", 0.0318, 0.0048, 0.5778], ["Ba", 0.4228, 0.0526, 0.7267], ["O", 0.3324, 0.4667, 0.6767], ["O", 0.7526, 0.2611, 0.725], ["Ba", 0.9657, 0.4284, 0.9383], ["O", 0.9111, 0.5311, 0.7889], ["Sc", 0.8291, 0.1392, 0.7144], ["Ba", 0.2808, 0.8767, 0.8691], ["O", 0.4926, 0.5289, 0.5784], ["Ba", 0.0901, 0.3001, 0.6542], ["Ba", 0.61, 0.8014, 0.5877], ["Sc", 0.1947, 0.4865, 0.883], ["Ba", 0.0328, 0.8304, 0.9349], ["Ba", 0.88, 0.7482, 0.8168], ["O", 0.9835, 0.4311, 0.8829], ["O", 0.635, 0.0988, 0.9172], ["Ba", 0.2191, 0.4801, 0.7214], ["O", 0.5292, 0.5995, 0.7224], ["O", 0.4927, 0.981, 0.5784], ["Ba", 0.0624, 0.015, 0.7495], ["O", 0.1026, 0.0421, 0.6278], ["O", 0.5283, 0.138, 0.6319], ["Sc", 0.8898, 0.5507, 0.8792], ["O", 0.6295, 0.5871, 0.8067], ["O", 0.3489, 0.1536, 0.5792], ["O", 0.7141, 0.9361, 0.7266], ["O", 0.9896, 0.7273, 0.6296], ["Ba", 0.0545, 0.5369, 0.8278], ["O", 0.3184, 0.1481, 0.9614], ["Sc", 0.874, 0.3703, 0.5968], ["Ba", 0.8353, 0.5296, 0.7294], ["Sc", 0.103, 0.7358, 0.7689], ["Ba", 0.9486, 0.3171, 0.7728], ["Ba", 0.7034, 0.3138, 0.6721], ["O", 0.8302, 0.1441, 0.6763], ["Ba", 0.4247, 0.9746, 0.8005], ["O", 0.8709, 0.1945, 0.9653], ["O", 0.2512, 0.3448, 0.8749], ["O", 0.1394, 0.3776, 0.8096], ["Sc", 0.9491, 0.8602, 0.6079], ["Sc", 0.3412, 0.6423, 0.6568], ["O", 0.5115, 0.3207, 0.9192], ["Ba", 0.6639, 0.3701, 0.8075], ["O", 0.9302, 0.7618, 0.7615], ["O", 0.7837, 0.8393, 0.6258], ["O", 0.2939, 0.6512, 0.8605], ["O", 0.6512, 0.8658, 0.9619], ["Ba", 0.4042, 0.6085, 0.8188], ["O", 0.3073, 0.3402, 0.6216], ["O", 0.4425, 0.109, 0.8453], ["Ba", 0.6825, 0.7529, 0.7654], ["O", 0.1716, 0.3268, 0.5779], ["O", 0.3695, 0.7925, 0.7161], ["Sc", 0.7584, 0.0174, 0.8111]]}, "structure_after_r2scan": {"lattice_angstrom": [[9.567, 5.524, 0.0], [-9.567, 5.524, 0.0], [0.0, 0.0, 51.768]], "sites_fractional": [["Ga", 0.0021, 0.5074, 0.5425], ["Ga", 0.1666, 0.8351, 0.5344], ["Ga", 0.0076, 0.0029, 0.5437], ["Ga", 0.1666, 0.3338, 0.5428], ["Ga", 0.3313, 0.6607, 0.5409], ["Ga", 0.3375, 0.1689, 0.5437], ["Ga", 0.4955, 0.5006, 0.5449], ["Ga", 0.6729, 0.8364, 0.5321], ["Ga", 0.503, 0.9981, 0.5429], ["Ga", 0.6733, 0.3391, 0.5443], ["Ga", 0.8335, 0.6719, 0.5456], ["Ga", 0.8372, 0.1754, 0.5463], ["N", 0.1692, 0.6695, 0.5282], ["N", 0.3373, 0.002, 0.5297], ["N", 0.1719, 0.168, 0.5298], ["N", 0.3328, 0.4968, 0.5287], ["N", 0.5013, 0.8332, 0.5288], ["N", 0.5043, 0.3367, 0.5314], ["N", 0.6659, 0.6647, 0.5293], ["N", 0.8406, 0.0082, 0.5309], ["N", 0.6684, 0.1683, 0.5309], ["N", 0.8334, 0.5065, 0.5305], ["N", 0.9985, 0.8337, 0.5293], ["N", 0.0006, 0.3375, 0.5304], ["Ga", 0.1662, 0.6646, 0.4908], ["Ga", 0.336, 0.0031, 0.4915], ["Ga", 0.1684, 0.1679, 0.4926], ["Ga", 0.3334, 0.4983, 0.492], ["Ga", 0.4973, 0.8334, 0.491], ["Ga", 0.5011, 0.3343, 0.4933], ["Ga", 0.666, 0.6618, 0.4916], ["Ga", 0.8386, 0.0061, 0.4919], ["Ga", 0.668, 0.1682, 0.4931], ["Ga", 0.8327, 0.5006, 0.4929], ["Ga", 0.9969, 0.8328, 0.4916], ["Ga", 0.0004, 0.3338, 0.4929], ["N", 0.0, 0.5, 0.4795], ["N", 0.1667, 0.8333, 0.4795], ["N", 0.0, 0.0, 0.4795], ["N", 0.1667, 0.3333, 0.4795], ["N", 0.3333, 0.6667, 0.4795], ["N", 0.3333, 0.1667, 0.4795], ["N", 0.5, 0.5, 0.4795], ["N", 0.6667, 0.8333, 0.4795], ["N", 0.5, 0.0, 0.4795], ["N", 0.6667, 0.3333, 0.4795], ["N", 0.8333, 0.6667, 0.4795], ["N", 0.8333, 0.1667, 0.4795], ["Ga", 0.0, 0.5, 0.4417], ["Ga", 0.1667, 0.8333, 0.4417], ["Ga", 0.0, 0.0, 0.4417], ["Ga", 0.1667, 0.3333, 0.4417], ["Ga", 0.3333, 0.6667, 0.4417], ["Ga", 0.3333, 0.1667, 0.4417], ["Ga", 0.5, 0.5, 0.4417], ["Ga", 0.6667, 0.8333, 0.4417], ["Ga", 0.5, 0.0, 0.4417], ["Ga", 0.6667, 0.3333, 0.4417], ["Ga", 0.8333, 0.6667, 0.4417], ["Ga", 0.8333, 0.1667, 0.4417], ["N", 0.1667, 0.6667, 0.4293], ["N", 0.3333, 1.0, 0.4293], ["N", 0.1667, 0.1667, 0.4293], ["N", 0.3333, 0.5, 0.4293], ["N", 0.5, 0.8333, 0.4293], ["N", 0.5, 0.3333, 0.4293], ["N", 0.6667, 0.6667, 0.4293], ["N", 0.8333, 1.0, 0.4293], ["N", 0.6667, 0.1667, 0.4293], ["N", 0.8333, 0.5, 0.4293], ["N", 0.0, 0.8333, 0.4293], ["N", 1.0, 0.3333, 0.4293], ["Ga", 0.1667, 0.6667, 0.3915], ["Ga", 0.3333, 1.0, 0.3915], ["Ga", 0.1667, 0.1667, 0.3915], ["Ga", 0.3333, 0.5, 0.3915], ["Ga", 0.5, 0.8333, 0.3915], ["Ga", 0.5, 0.3333, 0.3915], ["Ga", 0.6667, 0.6667, 0.3915], ["Ga", 0.8333, 1.0, 0.3915], ["Ga", 0.6667, 0.1667, 0.3915], ["Ga", 0.8333, 0.5, 0.3915], ["Ga", 0.0, 0.8333, 0.3915], ["Ga", 1.0, 0.3333, 0.3915], ["N", 0.0, 0.5, 0.3791], ["N", 0.1667, 0.8333, 0.3791], ["N", 0.0, 0.0, 0.3791], ["N", 0.1667, 0.3333, 0.3791], ["N", 0.3333, 0.6667, 0.3791], ["N", 0.3333, 0.1667, 0.3791], ["N", 0.5, 0.5, 0.3791], ["N", 0.6667, 0.8333, 0.3791], ["N", 0.5, 0.0, 0.3791], ["N", 0.6667, 0.3333, 0.3791], ["N", 0.8333, 0.6667, 0.3791], ["N", 0.8333, 0.1667, 0.3791], ["Ga", 0.0, 0.5, 0.3413], ["Ga", 0.1667, 0.8333, 0.3413], ["Ga", 0.0, 0.0, 0.3413], ["Ga", 0.1667, 0.3333, 0.3413], ["Ga", 0.3333, 0.6667, 0.3413], ["Ga", 0.3333, 0.1667, 0.3413], ["Ga", 0.5, 0.5, 0.3413], ["Ga", 0.6667, 0.8333, 0.3413], ["Ga", 0.5, 0.0, 0.3413], ["Ga", 0.6667, 0.3333, 0.3413], ["Ga", 0.8333, 0.6667, 0.3413], ["Ga", 0.8333, 0.1667, 0.3413], ["N", 0.1667, 0.6667, 0.3289], ["N", 0.3333, 1.0, 0.3289], ["N", 0.1667, 0.1667, 0.3289], ["N", 0.3333, 0.5, 0.3289], ["N", 0.5, 0.8333, 0.3289], ["N", 0.5, 0.3333, 0.3289], ["N", 0.6667, 0.6667, 0.3289], ["N", 0.8333, 1.0, 0.3289], ["N", 0.6667, 0.1667, 0.3289], ["N", 0.8333, 0.5, 0.3289], ["N", 0.0, 0.8333, 0.3289], ["N", 1.0, 0.3333, 0.3289], ["H", 0.3333, 1.0, 0.3092], ["H", 0.1667, 0.1667, 0.3092], ["H", 0.3333, 0.5, 0.3092], ["H", 0.5, 0.8333, 0.3092], ["H", 0.6667, 0.6667, 0.3092], ["H", 0.6667, 0.1667, 0.3092], ["H", 0.8333, 0.5, 0.3092], ["H", 0.0, 0.8333, 0.3092], ["H", 1.0, 0.3333, 0.3092], ["Ga", 0.016, 0.5031, 0.0024], ["Ga", 0.1668, 0.828, 0.9985], ["Ga", 0.9989, 0.0017, 0.0061], ["Ga", 0.1648, 0.3507, 0.0018], ["Ga", 0.3175, 0.6485, 0.0034], ["Ga", 0.3339, 0.1655, 0.9964], ["Ga", 0.5053, 0.4983, 0.9978], ["Ga", 0.6589, 0.8277, 0.9963], ["Ga", 0.4939, 0.9986, 0.0001], ["Ga", 0.6703, 0.3308, 0.998], ["Ga", 0.8312, 0.6641, 0.9977], ["Ga", 0.8356, 0.1676, 0.0002], ["N", 0.1677, 0.6705, 0.0155], ["N", 0.3275, 0.9989, 0.0118], ["N", 0.1667, 0.1751, 0.0101], ["N", 0.3421, 0.4969, 0.0139], ["N", 0.4904, 0.8254, 0.0109], ["N", 0.5019, 0.3298, 0.0111], ["N", 0.6671, 0.6682, 0.0113], ["N", 0.8277, 0.9952, 0.0119], ["N", 0.666, 0.1632, 0.0121], ["N", 0.8408, 0.5003, 0.0109], ["N", 0.0003, 0.8336, 0.0113], ["N", 0.9938, 0.3286, 0.0149], ["Ga", 0.1668, 0.6677, 0.0519], ["Ga", 0.3324, 0.9999, 0.0494], ["Ga", 0.1696, 0.1698, 0.0499], ["Ga", 0.3361, 0.4999, 0.051], ["Ga", 0.4992, 0.8327, 0.0493], ["Ga", 0.5005, 0.333, 0.0488], ["Ga", 0.6663, 0.667, 0.0489], ["Ga", 0.8301, 0.9989, 0.0502], ["Ga", 0.6665, 0.1671, 0.0497], ["Ga", 0.8337, 0.4997, 0.0492], ["Ga", 0.9999, 0.8307, 0.05], ["Ga", 0.9986, 0.3325, 0.0516], ["N", 0.0, 0.5, 0.0625], ["N", 0.1667, 0.8333, 0.0625], ["N", 0.0, 0.0, 0.0625], ["N", 0.1667, 0.3333, 0.0625], ["N", 0.3333, 0.6667, 0.0625], ["N", 0.3333, 0.1667, 0.0625], ["N", 0.5, 0.5, 0.0625], ["N", 0.6667, 0.8333, 0.0625], ["N", 0.5, 0.0, 0.0625], ["N", 0.6667, 0.3333, 0.0625], ["N", 0.8333, 0.6667, 0.0625], ["N", 0.8333, 0.1667, 0.0625], ["Ga", 0.0, 0.5, 0.1003], ["Ga", 0.1667, 0.8333, 0.1003], ["Ga", 0.0, 0.0, 0.1003], ["Ga", 0.1667, 0.3333, 0.1003], ["Ga", 0.3333, 0.6667, 0.1003], ["Ga", 0.3333, 0.1667, 0.1003], ["Ga", 0.5, 0.5, 0.1003], ["Ga", 0.6667, 0.8333, 0.1003], ["Ga", 0.5, 0.0, 0.1003], ["Ga", 0.6667, 0.3333, 0.1003], ["Ga", 0.8333, 0.6667, 0.1003], ["Ga", 0.8333, 0.1667, 0.1003], ["N", 0.1667, 0.6667, 0.1127], ["N", 0.3333, 1.0, 0.1127], ["N", 0.1667, 0.1667, 0.1127], ["N", 0.3333, 0.5, 0.1127], ["N", 0.5, 0.8333, 0.1127], ["N", 0.5, 0.3333, 0.1127], ["N", 0.6667, 0.6667, 0.1127], ["N", 0.8333, 1.0, 0.1127], ["N", 0.6667, 0.1667, 0.1127], ["N", 0.8333, 0.5, 0.1127], ["N", 0.0, 0.8333, 0.1127], ["N", 1.0, 0.3333, 0.1127], ["Ga", 0.1667, 0.6667, 0.1505], ["Ga", 0.3333, 1.0, 0.1505], ["Ga", 0.1667, 0.1667, 0.1505], ["Ga", 0.3333, 0.5, 0.1505], ["Ga", 0.5, 0.8333, 0.1505], ["Ga", 0.5, 0.3333, 0.1505], ["Ga", 0.6667, 0.6667, 0.1505], ["Ga", 0.8333, 1.0, 0.1505], ["Ga", 0.6667, 0.1667, 0.1505], ["Ga", 0.8333, 0.5, 0.1505], ["Ga", 0.0, 0.8333, 0.1505], ["Ga", 1.0, 0.3333, 0.1505], ["N", 0.0, 0.5, 0.1629], ["N", 0.1667, 0.8333, 0.1629], ["N", 0.0, 0.0, 0.1629], ["N", 0.1667, 0.3333, 0.1629], ["N", 0.3333, 0.6667, 0.1629], ["N", 0.3333, 0.1667, 0.1629], ["N", 0.5, 0.5, 0.1629], ["N", 0.6667, 0.8333, 0.1629], ["N", 0.5, 0.0, 0.1629], ["N", 0.6667, 0.3333, 0.1629], ["N", 0.8333, 0.6667, 0.1629], ["N", 0.8333, 0.1667, 0.1629], ["Ga", 0.0, 0.5, 0.2007], ["Ga", 0.1667, 0.8333, 0.2007], ["Ga", 0.0, 0.0, 0.2007], ["Ga", 0.1667, 0.3333, 0.2007], ["Ga", 0.3333, 0.6667, 0.2007], ["Ga", 0.3333, 0.1667, 0.2007], ["Ga", 0.5, 0.5, 0.2007], ["Ga", 0.6667, 0.8333, 0.2007], ["Ga", 0.5, 0.0, 0.2007], ["Ga", 0.6667, 0.3333, 0.2007], ["Ga", 0.8333, 0.6667, 0.2007], ["Ga", 0.8333, 0.1667, 0.2007], ["N", 0.1667, 0.6667, 0.213], ["N", 0.3333, 1.0, 0.213], ["N", 0.1667, 0.1667, 0.213], ["N", 0.3333, 0.5, 0.213], ["N", 0.5, 0.8333, 0.213], ["N", 0.5, 0.3333, 0.213], ["N", 0.6667, 0.6667, 0.213], ["N", 0.8333, 1.0, 0.213], ["N", 0.6667, 0.1667, 0.213], ["N", 0.8333, 0.5, 0.213], ["N", 0.0, 0.8333, 0.213], ["N", 1.0, 0.3333, 0.213], ["H", 0.3333, 1.0, 0.2327], ["H", 0.1667, 0.1667, 0.2327], ["H", 0.3333, 0.5, 0.2327], ["H", 0.5, 0.8333, 0.2327], ["H", 0.6667, 0.6667, 0.2327], ["H", 0.6667, 0.1667, 0.2327], ["H", 0.8333, 0.5, 0.2327], ["H", 0.0, 0.8333, 0.2327], ["H", 1.0, 0.3333, 0.2327], ["O", 0.5388, 0.7763, 0.6722], ["Sc", 0.5259, 0.154, 0.5951], ["Sc", 0.6622, 0.4787, 0.9429], ["Ba", 0.2913, 0.344, 0.9349], ["Ba", 0.6655, 0.518, 0.615], ["Ba", 0.702, 0.1703, 0.8691], ["O", 0.5027, 0.4938, 0.9626], ["Ba", 0.8395, 0.7638, 0.6709], ["O", 0.4994, 0.0164, 0.9649], ["O", 0.1688, 0.9154, 0.7026], ["O", 0.0112, 0.2113, 0.7302], ["Ba", 0.2804, 0.0398, 0.6587], ["Sc", 0.45, 0.1225, 0.9357], ["O", 0.9939, 0.718, 0.8627], ["O", 0.2409, 0.7718, 0.6569], ["O", 0.8417, 0.1942, 0.5813], ["O", 0.0908, 0.6328, 0.7362], ["O", 0.536, 0.8198, 0.8049], ["O", 0.8216, 0.7134, 0.5788], ["O", 0.1646, 0.4955, 0.978], ["Ba", 0.6623, 0.9787, 0.6435], ["O", 0.6834, 0.3379, 0.9628], ["O", 0.2741, 0.9715, 0.7614], ["O", 0.1295, 0.5345, 0.68], ["O", 0.1357, 0.5003, 0.6247], ["O", 0.6432, 0.5179, 0.6666], ["O", 0.3242, 0.6522, 0.575], ["O", 0.6962, 0.1387, 0.8089], ["O", 0.2072, 0.5237, 0.9187], ["O", 0.851, 0.4168, 0.6326], ["Ba", 0.4575, 0.3056, 0.8711], ["O", 0.4478, 0.2544, 0.6959], ["O", 0.6892, 0.3373, 0.5805], ["Ba", 0.0625, 0.1602, 0.8387], ["O", 0.8248, 0.5506, 0.9156], ["O", 0.0084, 0.5444, 0.5765], ["Ba", 0.3459, 0.7603, 0.9403], ["O", 0.1491, 0.7573, 0.8025], ["O", 0.8737, 0.9849, 0.7982], ["O", 0.7197, 0.4183, 0.8544], ["Sc", 0.5345, 0.7691, 0.709], ["Sc", 0.1996, 0.1788, 0.5986], ["O", 0.8101, 0.0368, 0.8524], ["Ba", 0.2327, 0.7663, 0.604], ["Sc", 0.1543, 0.7246, 0.6986], ["Sc", 0.4855, 0.4514, 0.6905], ["O", 0.3034, 0.9547, 0.9169], ["O", 0.9445, 0.6168, 0.6842], ["Sc", 0.2962, 0.4941, 0.6022], ["O", 0.1475, 0.7651, 0.9656], ["Sc", 0.0234, 0.5864, 0.6505], ["O", 0.4223, 0.6822, 0.6234], ["Sc", 0.6802, 0.0449, 0.9494], ["O", 0.8171, 0.6561, 0.9631], ["O", 0.0417, 0.0044, 0.5776], ["Ba", 0.4429, 0.0479, 0.7234], ["O", 0.3267, 0.4685, 0.6782], ["O", 0.7331, 0.2386, 0.7254], ["Ba", 0.9455, 0.4116, 0.9361], ["O", 0.8647, 0.4588, 0.7851], ["Sc", 0.822, 0.131, 0.7136], ["Ba", 0.2599, 0.8589, 0.8692], ["O", 0.4917, 0.5251, 0.5794], ["Ba", 0.0929, 0.2936, 0.6554], ["Ba", 0.5979, 0.7872, 0.5895], ["Sc", 0.1743, 0.475, 0.882], ["Ba", 0.0138, 0.8133, 0.9332], ["Ba", 0.8955, 0.7521, 0.8146], ["O", 0.9643, 0.4179, 0.8816], ["O", 0.6287, 0.1063, 0.9184], ["Ba", 0.2063, 0.4772, 0.722], ["O", 0.5349, 0.5939, 0.7216], ["O", 0.495, 0.9793, 0.5781], ["Ba", 0.0878, 0.0216, 0.7371], ["O", 0.1016, 0.0437, 0.6279], ["O", 0.5212, 0.1279, 0.6316], ["Sc", 0.87, 0.5372, 0.8785], ["O", 0.6326, 0.5841, 0.8044], ["O", 0.3563, 0.1583, 0.5794], ["O", 0.7037, 0.93, 0.7256], ["O", 0.9859, 0.7288, 0.6294], ["Ba", 0.0359, 0.525, 0.8242], ["O", 0.3126, 0.1471, 0.9617], ["Sc", 0.9004, 0.3808, 0.5979], ["Ba", 0.8304, 0.509, 0.736], ["Sc", 0.1194, 0.7706, 0.7649], ["Ba", 0.9113, 0.2479, 0.776], ["Ba", 0.6981, 0.3147, 0.6729], ["O", 0.8273, 0.1451, 0.6758], ["Ba", 0.4081, 0.9655, 0.8031], ["O", 0.8625, 0.1842, 0.965], ["O", 0.2324, 0.3314, 0.877], ["O", 0.1248, 0.3642, 0.811], ["Sc", 0.9495, 0.8631, 0.6085], ["Sc", 0.3339, 0.644, 0.6592], ["O", 0.4998, 0.3159, 0.9196], ["Ba", 0.6413, 0.3551, 0.8065], ["O", 0.9439, 0.7787, 0.7617], ["O", 0.7793, 0.836, 0.6256], ["O", 0.2722, 0.6338, 0.8585], ["O", 0.6441, 0.8587, 0.9621], ["Ba", 0.4033, 0.5779, 0.8209], ["O", 0.2986, 0.3403, 0.6224], ["O", 0.4193, 0.0936, 0.8476], ["Ba", 0.6862, 0.7619, 0.7657], ["O", 0.1712, 0.3237, 0.5775], ["O", 0.3588, 0.774, 0.7129], ["Sc", 0.7192, 0.9783, 0.818]]}, "definitions": "The barrier for holes is the channel's valence edge less the insulator's, and that for electrons is the insulator's conduction edge less the channel's. By our own rule, the glass's valence edge passes over one filled level for every 20 anions, which in oxides usually puts it 0.2 to 0.7 eV under the highest, and with nitrogen can put it further. Its conduction edge passes over up to as many empty levels that are spread over fewer than ten atoms.", "run_times": ["r²SCAN and HSE06 on the channel's crystal (4 atoms): 11 s on 16 vCPUs (Intel Xeon).", "melt, quench and vibrations of the glass with PET-MAD, 6 runs (99 atoms): 2,919 to 3,101 s each on 4 vCPUs (AMD EPYC).", "r²SCAN relaxation of the glass in the DFT code, 6 runs (99 atoms): 276 to 1,023 s each on 16 vCPUs (AMD EPYC, Intel Xeon).", "levels of the glass in the DFT code, once with HSE06 and twice with dielectric-dependent PBE0, 6 runs (99 atoms): 337 to 772 s each on 16 vCPUs (AMD EPYC, Intel Xeon).", "melt and quench of the insulator on the channel with PET-MAD, 10 runs (276 atoms): 1,122 to 2,822 s each on 16 vCPUs (AMD EPYC).", "r²SCAN relaxation of the stack in the DFT code, 10 runs (366 atoms): 577 to 1,699 s each on 16 vCPUs (AMD EPYC, Intel Xeon)."]}